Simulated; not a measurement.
{"formula": "BaCaSi", "space_group": "P4/nmm", "property": "band gap", "method": {"name": "HSE06, without phonons or spin–orbit coupling, but for the values that name the coupling", "program": "dft"}, "notes": ["The change that spin–orbit coupling makes to the gap is from HSE06 made self-consistent with it."], "values": {"band_gap_eV": 0.46, "gap_type": "direct", "valence_top_at": "Γ", "conduction_bottom_at": "Γ", "least_direct_gap_eV": 0.46, "band_gap_with_spin_orbit_eV": 0.43, "least_direct_gap_with_spin_orbit_eV": 0.43}, "structure": {"origin_choice": 2, "cell": {"a": 5.058, "c": 7.921}, "sites": [["Ba", "2c", 0.25, 0.25, 0.3632], ["Ca", "2a", 0.75, 0.25, 0], ["Si", "2c", 0.25, 0.25, 0.7825]], "relaxed_in": "r²SCAN", "starting_structure": "a calculated one from the Alexandria database"}, "ground_state": {"method": "r²SCAN", "program": "dft", "energy_above_hull_meV_per_atom": 0, "band_gap_eV": 0.21, "magnetic_order": "none"}, "notes_on_the_results": {"on_the_method": {"known_error": "In our tests on 27 semiconductors to which it gave under 1 eV, HSE06 missed the measured gap by 0.2 eV on average."}}, "run_times": {"this_property": ["HSE06 single point with band energies, 2 runs (6 atoms, 72 k-points): 14 s (bands at 3 k-points) and 18 s (bands at 1 k-point) on 16 vCPUs (AMD EPYC).", "r²SCAN+SOC single point with band energies (6 atoms, 64 k-points, with a search for the band edges over many further k-points): 10 s on 16 vCPUs (AMD EPYC).", "HSE06+SOC single point (6 atoms, 72 k-points): 52 s on 16 vCPUs (AMD EPYC).", "HSE06+SOC single point with band energies (6 atoms, 72 k-points, bands at 3 k-points): 1.8 min on 16 vCPUs (AMD EPYC).", "Together these used 53 vCPU-minutes."]}}